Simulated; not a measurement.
{"formula": "AgMg2InSe4", "space_group": "Cm", "property": "point defect", "of": {"defect": "Mg on In's site"}, "method": {"name": "DD-RSH-CAM supercell at one k-point, with the atoms held where r²SCAN+rVV10 left them after a search in PBEsol, and corrected for its size", "program": "VASP 6.6.1, with our DFT code for the band gap and the permittivities, and pydefect 0.10.1 for the correction"}, "notes": ["Charges from +1 to −1 were calculated, in a supercell of 48 atoms whose images lie 10.1 Å apart. There, at one mean-value k-point, away from Γ, VASP relaxed eight defect structures with PBEsol, and then, with r²SCAN+rVV10, the best at each charge that the defect held. A relaxation stops, often at its first step in the second functional, once it is predicted to gain under 4 meV more in the first or 8 meV in the second, and that gain is counted. One that runs out of steps may have up to 50 meV left. The size correction (after Kumagai and Oba) uses a static permittivity of 8.3 to 9.8 by axis.", "Only the nearest neighbours are listed, so longer bonds may be left out.", "The remaining notes are on the crystal's structure and ground state.", "r²SCAN+rVV10 puts Cu's and Ag's filled d levels too high, so such a compound's gap is typically 0.6 to 1.1 eV too narrow, and can close."], "values": {"host_band_gap_eV": 1.79, "stable_charges": [0, -1], "further_charges_may_be_stable": true, "transition_levels": [{"charges": "0/-1", "above_valence_band_eV": 0.66, "below_conduction_band_eV": 1.13}]}, "structure": {"cell": {"a": 15.444, "b": 4.238, "c": 7.34, "beta": 117.11}, "sites": [["Ag", "2a", 0, 0, 0], ["Mg", "2a", 0.2277, 0, 0.5757], ["Mg", "2a", 0.7388, 0, 0.0929], ["In", "2a", 0.4761, 0, 0.52], ["Se", "2a", 0.1876, 0, 0.2022], ["Se", "2a", 0.413, 0, 0.7843], ["Se", "2a", 0.6687, 0, 0.6945], ["Se", "2a", 0.9296, 0, 0.2799]], "relaxed_in": "r²SCAN+rVV10", "starting_structure": "a calculated one, made by putting other elements into a structure from the Materials Project or the Crystallography Open Database and relaxing it with the learned potential PET-OMat"}, "ground_state": {"method": "r²SCAN+rVV10", "program": "our DFT code", "energy_above_hull_meV_per_atom": 36, "magnetic_order": "none"}, "notes_on_the_results": {"notes": ["VASP then ran DD-RSH-CAM on three of the defect's structures and on the perfect cell, with the atoms held. Those are the states that were stable in r²SCAN or might become so, and the hybrid hasn't tested any other charge. The valence-band top is the perfect cell's highest level, moved by r²SCAN's step from its k-point to the true top, and the gap of 1.8 eV is DD-RSH-CAM's by our DFT code. DD-RSH-CAM's share of exact exchange falls from 100% at short range to 17% at long range, which is the inverse of the crystal's electronic permittivity, and is half way between at 0.4 Å.", "As the Fermi level rises through the gap, the defect's charge goes from 0 to −1. (0/−1) lies 0.66 eV above the valence-band top and 1.13 eV below the conduction-band bottom. No positive state was found to be stable in the gap (but no starting structure put a second hole into the first one's distortion).", "Counting from the valence-band top, the study from r²SCAN+rVV10's energies, in HSE06's gap of 1.2 eV, has (0/−1) at 0.43 eV. That puts (0/−1) 0.73 eV below HSE06's conduction-band bottom. That study's energy at a charge of 0 isn't plain r²SCAN's, whose self-interaction tends to spread a carrier. The trapped hole's energy is taken from its orbital, as calculated in the same structure without that carrier.", "At a charge of −1, it has 4 Se at 2.50 to 2.61 Å, where In had 4 Se at 2.54 to 2.65 Å. At a charge of 0, with one unpaired electron and 69% of the atoms' spin on three Se, it has 4 Se at 2.53 to 2.60 Å, where In had 4 Se at 2.54 to 2.65 Å.", "With self-interaction taken out, the study in r²SCAN traps a hole 0.43 eV from the valence-band top, at a charge of 0. Methods can differ by half an eV or more on such a carrier, even on one structure."], "on_the_method": {"known_error": "This sort of defect wasn't checked systematically, but donors' levels deeper than 0.1 eV were 0.4 eV from measured ones on average, and anion vacancies' 0.2 eV."}}, "run_times": {"this_property": ["Our DFT code, r²SCAN DFPT permittivity and Born charges with their ground state (8 atoms, 200 k-points, further k-points of its own for the field's response): 84 s on 16 vCPUs (AMD EPYC).", "Our DFT code, RPA@r²SCAN dielectric matrix at one q-point with its ground state (8 atoms, 4 k-points, 892 empty bands, 150 eV screening cutoff): 14 s on 16 vCPUs (AMD EPYC).", "Our DFT code, DD-RSH-CAM single point (8 atoms, 80 k-points): 2.0 min on 16 vCPUs (AMD EPYC).", "Our DFT code, DD-RSH-CAM's screened stand-in single point with band energies (8 atoms, 80 k-points, bands at 1 k-point): 3.1 min on 16 vCPUs (Intel Xeon).", "Our DFT code, r²SCAN single point, 2 runs (8 atoms): 10 s (48 k-points) and 22 s (200 k-points) on 4 vCPUs (AMD EPYC).", "Our DFT code, r²SCAN single point with band energies (8 atoms, 120 k-points, bands at 146 k-points): 12 s on 16 vCPUs (AMD EPYC).", "Our DFT code, r²SCAN single point with band energies (8 atoms, 120 k-points, bands at 21 k-points): 20 s on 4 vCPUs (AMD EPYC).", "Our DFT code, HSE06 single point with band energies (8 atoms, 80 k-points, bands at 1 k-point): 86 s on 16 vCPUs (AMD EPYC).", "Our DFT code, r²SCAN single point with band energies (8 atoms, 108 k-points, bands at 4 k-points): 17 s on 4 vCPUs (AMD EPYC).", "Our DFT code, r²SCAN DFPT Γ-point phonons, permittivity and Born charges with their ground state (8 atoms, 200 k-points, further k-points of its own for the field's response): 2.0 min on 16 vCPUs (AMD EPYC).", "pydefect, finite-size charge corrections, 12 runs: 2 to 3 s each on 4 vCPUs (AMD EPYC), summing to 28 s.", "Its runs, timed or not, include those on the perfect crystal, and the semilocal search for the defect's structures."]}}